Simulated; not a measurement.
{"formula": "KBaPuO4", "space_group": "I4mm", "property": "band gap", "method": {"name": "HSE06, without phonons or spin–orbit coupling", "program": "dft", "known_error": "We have no test on such magnets, and in our tests on four magnetic dioxides of actinides HSE06 missed the measured gap by 0.3 eV on average."}, "notes": ["Whether the gap is direct is judged in the zone of the magnetic cell, which is twice as large as the crystal's primitive cell and folds its bands.", "Spin–orbit coupling, which is left out, splits a partly filled f shell, and may change this gap markedly.", "The remaining notes are on the crystal's structure and ground state.", "A partly filled 5f shell has several states in r²SCAN, and a calculation can end in one that is up to 0.1 eV per atom above the lowest, with another gap and another ranking of the magnetic orders.", "r²SCAN puts the filled 5f levels of plutonium too high and the empty ones too low, so the real gap may be much wider than r²SCAN's, as it was by 1.5 to 2 eV in our tests of three dioxides.", "r²SCAN can choose the wrong magnetic order, or give one to a crystal that really has none."], "caution": "Some of these results are doubtful; see the notes after them.", "structure": {"cell": {"a": 4.395, "c": 13.067}, "sites": [["K", "2a", 0, 0, 0], ["Ba", "2a", 0, 0, 0.2896], ["Pu", "2a", 0, 0, 0.6418], ["O", "2a", 0, 0, 0.4892], ["O", "2a", 0, 0, 0.7965], ["O", "4b", 0, 0.5, 0.1527]], "relaxed_in": "r²SCAN", "starting_structure": "a calculated one from the Alexandria database"}, "values": {"band_gap_eV": 2.73, "gap_type": "indirect", "least_direct_gap_eV": 3.14, "band_gap_with_spin_orbit_eV": null}, "ground_state": {"method": "r²SCAN", "program": "dft", "energy_above_hull_meV_per_atom": 0, "band_gap_eV": 0.83, "band_gap_with_spin_orbit_eV": 0.77, "magnetic_order": "antiferromagnetic"}, "notes_on_the_results": {"notes": ["HSE06's state is the lower of two that were found with the d or f orbitals filled differently, by 93 meV per atom.", "HSE06 with spin–orbit coupling isn't set up here for magnets. The change that the coupling makes in r²SCAN would leave a gap of 2.66 eV, but what it does to this partly filled shell there needn't hold in HSE06.", "The remaining notes are on the crystal's structure and ground state.", "The ground state's moments on plutonium are the spins alone, without the orbital moments that spin–orbit coupling brings. The real moments on plutonium, and their order, may be quite different, or they may vanish.", "In its magnetic order, a distortion shifts atoms by up to 0.01 Å, which is averaged out in the structure that is given."]}, "run_times": {"this_property": ["HSE06 single point with band energies, 2 runs (14 atoms, 36 k-points, bands at 4 k-points, spin-polarised): 3.3 to 5.4 min each on 16 vCPUs.", "PBEsol+U single point, 2 runs (14 atoms, 15 k-points, spin-polarised): 17 to 20 s each on 4 vCPUs (Intel Xeon).", "PBEsol+U search for the lowest filling of the orbitals (14 atoms, 15 k-points, spin-polarised, light settings): 47 s on 4 vCPUs (Intel Xeon).", "Together these used 2.4 vCPU-hours."]}}